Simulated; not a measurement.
{"formula": "V2NiRh3", "space_group": "Cmmm", "property": "surface energy and work function", "of": {"face": "(1 1 0)", "termination": "half a plane of Ni, with Rh at 0.60 Å beneath it as cut"}, "method": {"name": "r²SCAN on a slab", "program": "dft", "known_error": "In our r²SCAN tests on four faces of Fe and Ni, work functions were 0.25 to 1.0 eV too low, and Fe's mean surface energy matched measurement; other magnets' are untested."}, "notes": ["The slab was started in the crystal's magnetic order, and no other was tried at the face.", "The surface stress is rough: in our test on one face of a metal, it went from 0.8 to 1.9 N/m with the mesh and the thickness.", "The moments are sizes, for each element's outermost atoms, however deep those lie. Each is within a sphere whose radius is about 0.4 of its atom's shortest bond, so a change in that bond at the face changes the value by that alone.", "The cut leaves half of one plane on each side, and a face that ends in a whole plane can have very different values.", "The slab is bare and stoichiometric. A learned potential (PET-OMat) chose its cut and starting positions, from which r²SCAN relaxed it. A reconstruction may have been missed, and no other thickness was tried.", "The remaining notes are on the crystal's structure and ground state.", "r²SCAN can give a metal moments that are too large, or that the real one lacks, and can choose the wrong order."], "structure": {"cell": {"a": 3.816, "b": 11.431, "c": 3.57}, "sites": [["V", "4i", 0, 0.3386, 0], ["Ni", "2a", 0, 0, 0], ["Rh", "2c", 0.5, 0, 0.5], ["Rh", "4j", 0, 0.1662, 0.5]], "relaxed_in": "r²SCAN", "starting_structure": "a calculated one from the Alexandria database", "slab": {"atoms": 36, "thickness_A": 10.9, "surface_cell": {"a": 7.0, "b": 7.0, "gamma": 61.3}}}, "values": {"surface_energy_J_per_m2": 2.78, "work_function_eV": 4.5, "tensile_surface_stress_averaged_over_directions_N_per_m": 2.8, "outer_atoms_move_out_from_slab_middle_A": {"Ni": -0.27}, "moment_within_spheres_of_topmost_atoms_μB": {"V": 1.28}, "their_moment_within_spheres_in_the_crystal_μB": {"V": 0.82}}, "ground_state": {"method": "r²SCAN", "program": "dft", "energy_above_hull_meV_per_atom": 5, "magnetic_order": "ferrimagnetic"}, "notes_on_the_results": {"notes": ["The cut breaks 18.6 Ni–Rh (2.61 Å), 18.6 V–Rh (2.61 Å), 13.9 Rh–Rh (2.69 to 2.70 Å), 9.3 V–Ni (2.65 Å) and 4.6 V–V (2.78 Å) bonds per nm², for the two new faces together.", "Another cut of this face gives 2.78 J/m², as the mean of its two sides."]}, "run_times": {"this_property": ["The learned potential PET-OMat, first guess at the structure, which DFT may not use (6 atoms): 8 s on 4 vCPUs (AMD EPYC).", "The learned potential PET-OMat, screening and relaxations of candidate slabs, 3 runs (at most 96 atoms): from 34 s (1 face) to 2.8 min (13 faces) on 16 vCPUs (AMD EPYC), summing to 4.0 min.", "r²SCAN relaxation in a fixed cell, 4 runs (spin-polarised, cell with vacuum): from 67 s (12 atoms, 110 k-points, 5 steps) to 2.4 min (30 atoms, 42 k-points, 5 steps) on 16 vCPUs (Intel Xeon), summing to 7.4 min.", "r²SCAN single point, 8 runs (spin-polarised): from 25 s (6 atoms, 2,592 k-points) to 3.0 min (30 atoms, 88 k-points, cell with vacuum) on 16 vCPUs, summing to 14 min.", "Together these used 6.7 vCPU-hours.", "These runs were for 4 cuts of its faces together."]}}